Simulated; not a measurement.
{"film": "amorphous In–Ga–Zn oxide (In:Ga:Zn = 4:1:1)", "defect": "an oxygen vacancy", "method": "Plane-wave PAW DFT in VASP 6.6.1, with the potentials In_d, Ga_d_GW, Zn, O and H, at 450 eV, in a periodic amorphous cell of about 72 metal atoms, made self-consistent at the one k-point (¼, ¼, ¼). Each run begins with a rough one in PBEsol, which in a charged cell gives a BRMIX warning, as it starts from neutral atoms. Every run is a single point at a structure that r²SCAN relaxed in our DFT code, in a cell that a learned potential had quenched. A defect's structure is a minimum from a search about one site. It needn't be the lowest there, nor its charge the stable one. The cell has one defect for about 100 O, and a uniform background cancels any charge. Its O are matched to the perfect film's by the least movement, which also names any vacant site, and a distance from the defect is from the nearest of that site and its H. r²SCAN and LAK are meta-GGAs, and HSE06 is a screened hybrid. A quadrupole coupling, as NMR sees it, is C_Q = eQV_zz/h, where V_zz is the largest principal value in size of the electric field gradient at the nucleus, with the atoms at rest and no spin. η is that tensor's asymmetry, from 0 to 1, and near 1 the sign of C_Q means little. Q is 2.85783 for ²H, −25.58 for ¹⁷O, 772 for ¹¹⁵In, 107 for ⁷¹Ga and 122 for ⁶⁷Zn, in mb (Pyykkö, Mol. Phys. 116, 1328, 2018), the last good to 8%. The cores are frozen, so their polarisation is left out. The atoms described are any H, any hydroxyl's O, the nearest metal to any H on metal and, where electrons are trapped, the nearby metal or pair of metals whose spheres gain most s electrons in r²SCAN. Beside an H, those must also match the metals that hold the electrons in our DFT code. If that leaves no O or no metal, the most changed one is added, which is that within 4 Å whose 1s level the defect moves most, up or down. In, Ga and Zn count as bonded to O within 2.65, 2.35 and 2.5 Å, and to H within 2.45, 2.2 and 2.25, and H to O within 1.3.", "film's_making": "The film is modelled by 7 cubic, periodic and stoichiometric cells of 174 atoms, with no surface and no hydrogen of their own. A learned potential cooled each from a melt, at 10 K/ps from 1,900 to 700 K, at no pressure. 1 more of this film's cells was dropped for beginning to crystallise. r²SCAN relaxed the cells to zero pressure, though a cube keeps a shear stress of about 1 GPa, and aged them: it put a vacancy (neutral, and +2) or a proton at each O, or a hydride beside each metal atom, relaxed, undid that and relaxed again, and kept any form that was over 0.04 eV lower with no O–O or metal–metal bond. A wider search can still find lower ones. A sputtered or ALD film isn't made so, and its structure may differ.", "known_errors": "Against PySCF's r²SCAN with all electrons in 11 small molecules, the gradients at In, Ga and Zn were on average 10 to 12% too small with the usual potentials, and 2 to 4% with semicore ones, which free the next s and p shells. With either they were about 4% too small at O, and 3% too large at H. In four cells of amorphous InGaZnO₄, semicore potentials raised In's by 10%, Ga's by 9% and Zn's by 4%. No value here is corrected for that. In five defects' cells with the usual potentials, a cutoff of 600 eV or four k-points moved an element's in r²SCAN by under 1% on average. No larger cell was tried, and no second code has repeated a film.", "lab_check": "Against seven measured couplings of Zn, Ga and O in crystalline oxides and hydroxides, r²SCAN's median miss was 20%, which misses our bar of 15%, LAK's 20% and HSE06's 18%. r²SCAN's were 20 to 26% too small at three Ga, 43% at the one Zn, and up to 17% too large at three O. With semicore potentials, which we tried afterwards, its median miss was 18%. We found none at In or H, or in a film.", "series": "Quadrupole couplings: oxygen vacancies in amorphous In–Ga–Zn oxide (In:Ga:Zn = 4:1:1)", "cell": {"name": "cell 1, site 134", "atoms_with_no_defect": "In48 Ga12 Zn12 O102", "side_Å": 13.16, "film's_density_g/cm³": 6.37}, "charge": "0", "metals_about_the_vacant_site_in_the_perfect_film": "In2Ga2", "atoms_within_4_Å_of_the_defect_or_described_below,_by_their_numbers_in_this_cell,_xyz_in_Å": "the vacant site: 0.00 0.00 0.00; Ga 53: -0.98 -1.02 0.63; Ga 54: 0.95 0.98 1.02; In 4: -1.18 1.38 -1.34; In 18: 1.53 -0.88 -1.62; O 146: 2.29 0.80 -0.50; O 120: 0.11 0.24 -2.60; O 166: -2.35 -0.50 -1.25; O 123: -0.83 -2.67 -0.30; O 90: 2.06 -0.26 1.92; O 132: -0.23 1.25 2.55; O 143: -2.53 -0.35 1.54; O 128: -0.32 -2.02 2.19; O 118: -1.80 2.49 0.54; O 75: 1.17 2.92 0.91; O 131: 2.12 -2.56 -0.40; Ga 58: -2.11 1.47 2.23; O 137: -0.03 3.14 -1.34; Zn 71: 3.20 -1.51 0.77; In 11: 0.65 -3.64 0.87; In 2: 0.86 -1.07 3.66; In 6: 2.03 3.09 -1.32; Ga 56: -0.45 3.89 0.47", "about_this_form": ["This form is a minimum in r²SCAN, but not in HSE06. Relaxing it in HSE06 in our DFT code led to another structure, with a move of 0.8 Å. All values here, HSE06's included, are at r²SCAN's structure.", "In r²SCAN this form's highest filled level lies 0.3 to 0.7 eV under the conduction edge. "], "nuclei": [{"nucleus": "¹⁷O of atom 120", "is": "the most changed O within 4 Å", "neighbours_(and_how_many_O_each_metal_has)": "In at 2.06 Å (5 O), In at 2.10 Å (5 O), In at 2.13 Å (5 O)", "from_the_defect_Å": 2.61, "in_the_perfect_film": "In at 2.06 Å (5 O), In at 2.07 Å (6 O), In at 2.13 Å (6 O)", "moved_from_there_Å": 0.12, "in_the_perfect_film_in_r²SCAN": {"C_Q_MHz": 4.07, "η": 0.18}, "C_Q_MHz": {"r²SCAN": 4.52, "LAK": 4.15, "HSE06": 4.78}, "η": {"r²SCAN": 0.23, "LAK": 0.26, "HSE06": 0.24}}, {"nucleus": "⁷¹Ga of atom 53", "is": "a metal with a share of the trapped electrons", "neighbours": "O at 1.90, 1.92 and 1.97 Å; nearest metal Ga at 2.80 Å", "from_the_defect_Å": 1.55, "in_the_perfect_film": "O at 1.85, 1.86, 1.86, 1.93 and 2.30 Å; nearest metal In at 3.06 Å", "moved_from_there_Å": 0.33, "s_electrons_gained_in_r²SCAN": 0.09, "in_the_perfect_film_in_r²SCAN": {"C_Q_MHz": -17.8, "η": 0.95}, "C_Q_MHz": {"r²SCAN": 15.6, "LAK": 16.6, "HSE06": 16.2}, "η": {"r²SCAN": 0.44, "LAK": 0.36, "HSE06": 0.43}}], "other_atoms_within_4_Å": {"columns": "the atom (and its neighbours), its distance from the defect in Å, C_Q in MHz in the perfect film in r²SCAN, the same here in r²SCAN, LAK and HSE06, and η here in r²SCAN", "rows": ["Ga 54 (4 O, was 5 O) 1.70 11.6 15.4 13.8 15.5 0.38", "In 4 (5 O, was 6 O) 2.26 120 120 119 126 0.62", "In 18 (5 O, was 6 O) 2.40 -202 254 250 263 0.68", "O 146 (In3Ga) 2.48 1.91 3.04 2.86 3.13 0.56", "O 166 (In3, was In3Ga) 2.71 3.49 4.18 3.93 4.39 0.63", "O 123 (In2Ga) 2.81 3.84 4.17 3.81 4.42 0.76", "O 90 (In2GaZn) 2.83 -1.60 -1.86 -1.76 -1.90 0.32", "O 132 (Ga2Zn) 2.85 3.66 4.03 3.78 4.12 0.40", "O 143 (In2Ga2) 2.98 -2.34 -2.18 -2.08 -2.24 0.65", "O 128 (In3Ga) 3.00 -1.62 2.18 1.99 2.28 0.44", "O 118 (In2Ga2) 3.11 1.95 1.58 1.61 1.55 0.28", "O 75 (In2Ga2) 3.27 4.50 4.43 4.24 4.50 0.33", "O 131 (In3Zn) 3.35 -2.33 -2.35 -2.22 -2.44 0.87", "Ga 58 (5 O) 3.41 26.2 24.6 25.0 25.4 0.51", "O 137 (In2Ga) 3.42 3.94 3.91 3.62 4.05 0.28", "Zn 71 (4 O) 3.62 -23.9 -24.5 -24.8 -25.3 0.96", "In 11 (6 O) 3.80 -194 -206 -205 -219 0.48", "In 2 (5 O) 3.91 -217 -238 -235 -250 0.51", "In 6 (6 O) 3.93 184 212 211 224 0.93", "Ga 56 (5 O) 3.94 16.8 17.2 17.3 17.8 0.44"]}, "run_times": ["r²SCAN ground state, with core levels and field gradients, in VASP, 2 runs (173 to 174 atoms): 475 to 657 s each on 16 vCPUs (Intel Xeon).", "LAK ground state, with core levels and field gradients, in VASP (173 atoms): 944 s on 16 vCPUs (AMD EPYC).", "HSE06 ground state, with core levels and field gradients, in VASP (173 atoms): 3,201 s on 16 vCPUs (AMD EPYC)."]}